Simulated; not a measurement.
{"formula": "Ca7NbSi4O17F", "space_group": "Pc", "property": "point defect", "of": {"defect": "O vacancy", "site": ["O", "2a", 0.6418, 0.271, 0.1788]}, "method": {"name": "HSE06 supercell at one k-point, with the atoms held where r²SCAN left them after a search in PBEsol, and corrected for its size, with a higher spin's energy counted from its closed shell's by a second code", "program": "VASP 6.6.1, with our DFT code for the band gap and the permittivities, our DFT code for the energy of a higher spin against its closed shell, and pydefect 0.10.1 for the correction", "known_error": "Seven anion vacancies' levels were 0.5 eV from measured ones on average. None of those checks against measurement had a state whose energy was counted from its closed shell's by a second code, as one is here."}, "notes": ["In such a compound of Nb, HSE06's gap may be too wide as well as too narrow, and the levels' depths err with it.", "The remaining notes are on the crystal's structure and ground state.", "In a wide-gap oxide of Ti, V, Nb, Ta, Mo or W, the gap in r²SCAN is typically 0 to 15% below the measured edge of absorption, by our tests."], "caution": "Some of these results are doubtful; see the notes after them.", "structure": {"cell": {"a": 7.382, "b": 10.436, "c": 10.824, "beta": 109.7}, "sites": [["Ca", "2a", 0, 0.1197, 0], ["Ca", "2a", 0.1358, 0.3345, 0.7345], ["Ca", "2a", 0.2054, 0.1479, 0.3773], ["Ca", "2a", 0.3299, 0.3643, 0.152], ["Ca", "2a", 0.5132, 0.1294, 0.9783], ["Ca", "2a", 0.647, 0.3466, 0.7478], ["Ca", "2a", 0.7135, 0.1677, 0.3908], ["Nb", "2a", 0.8258, 0.3603, 0.1271], ["Si", "2a", 0.0321, 0.4321, 0.4495], ["Si", "2a", 0.3347, 0.0535, 0.6924], ["Si", "2a", 0.4492, 0.4458, 0.4323], ["Si", "2a", 0.8959, 0.0581, 0.7018], ["O", "2a", 0.0158, 0.2805, 0.4687], ["O", "2a", 0.0565, 0.2629, 0.1862], ["O", "2a", 0.1131, 0.0306, 0.6942], ["O", "2a", 0.2602, 0.4733, 0.4776], ["O", "2a", 0.3155, 0.002, 0.5481], ["O", "2a", 0.3912, 0.2021, 0.727], ["O", "2a", 0.4181, 0.4694, 0.8011], ["O", "2a", 0.4561, 0.0348, 0.3138], ["O", "2a", 0.4541, 0.2974, 0.3941], ["O", "2a", 0.6244, 0.4877, 0.5627], ["O", "2a", 0.6418, 0.271, 0.1788], ["O", "2a", 0.7518, 0.2797, 0.9635], ["O", "2a", 0.7622, 0.0058, 0.5608], ["O", "2a", 0.8745, 0.2091, 0.7253], ["O", "2a", 0.9067, 0.4871, 0.3052], ["O", "2a", 0.9031, 0.0236, 0.3302], ["O", "2a", 1.0053, 0.4953, 0.0756], ["F", "2a", 0.233, 0.2528, 0.9564]], "relaxed_in": "r²SCAN", "starting_structure": "a measured one from the Crystallography Open Database"}, "values": {"host_band_gap_eV": 5.59, "stable_charges": [2, 1, 0], "further_charges_may_be_stable": true, "transition_levels": [{"charges": "+2/+1", "above_valence_band_eV": 3.36, "below_conduction_band_eV": 2.23}, {"charges": "+1/0", "above_valence_band_eV": 4.23, "below_conduction_band_eV": 1.36}]}, "ground_state": {"method": "r²SCAN", "program": "our DFT code", "energy_above_hull_meV_per_atom": 0, "magnetic_order": "none"}, "notes_on_the_results": {"notes": ["Charges from +2 to 0 were calculated, in a supercell of 120 atoms whose images lie 10.9 Å apart. There, at one mean-value k-point, away from Γ, VASP relaxed seven defect structures with PBEsol, and then, with r²SCAN, the best at each charge that the defect held. A relaxation stops, often at its first step in the second functional, once it is predicted to gain under 4 meV more in the first or 8 meV in the second, and that gain is counted. One that runs out of steps may have up to 50 meV left. The size correction (after Kumagai and Oba) uses a static permittivity of 9.5 to 13.3 by axis. Of three sites it is on the one that is lowest at a charge of +2, by 1.50 and 1.58 eV in PBEsol. Its other charges were started only there, and on another site its levels may differ. Of the 17 sites that O has, only three were calculated.", "VASP then ran HSE06 on three of the defect's structures and on the perfect cell, with the atoms held. Those are the states that were stable in r²SCAN or might become so, and the hybrid hasn't tested any other charge. The valence-band top is the perfect cell's highest level, moved by r²SCAN's step from its k-point to the true top, and the gap of 5.6 eV is HSE06's by our DFT code.", "As the Fermi level rises through the gap, the defect's charge goes from +2 to +1, then 0. (+2/+1) lies 3.36 eV above the valence-band top and 2.23 eV below the conduction-band bottom. (+1/0) lies 4.23 eV above the valence-band top and 1.36 eV below the conduction-band bottom. No negative state was found to be stable in the gap.", "At a charge of +2, its nearest Nb (at first 1.88 Å away) moves about 0.3 Å outwards. At a charge of +1, with one unpaired electron and 83% of the atoms' spin on one Nb, its nearest Nb (at first 1.88 Å away) moves about 0.25 Å outwards. At a charge of 0, with two unpaired electrons and 65% of the atoms' spin on one Nb, its nearest Nb (at first 1.88 Å away) moves about 0.15 Å outwards.", "Where a closed shell's last filled and first empty orbitals lay close in energy and were at least partly localised, our DFT code relaxed it in r²SCAN both without spin and as a triplet. For the charge of 0, where they lay 0.83 eV apart, the triplet was then relaxed in VASP too, and there it lies 0.10 eV lower than the closed shell, and so takes its place. So the spin at 0 is unsure in r²SCAN. Our DFT code then ran HSE06 on both spins, each held at its own structure in r²SCAN. The higher spin's energy is VASP's for the closed shell plus our DFT code's difference, and its atoms' spins are our DFT code's, by Hirshfeld's partition. In HSE06 the triplet at 0 is 0.09 eV lower than the closed shell, and takes its place. That is too near for HSE06 to settle the spin. No state with opposed spins and no net moment was sought.", "At a charge of +1, HSE06 leaves a force of 0.9 eV/Å, net of any in the perfect cell, on an atom, so that state might gain up to some tenths of an eV by relaxing.", "No run was made at a negative charge, since the search stops where PBEsol shows no level of the defect's own for more electrons, so such a state isn't ruled out.", "Each charge's spin was chosen at a k-point that splits degenerate levels, and in PBEsol unless another came close there or a triplet was run as above, so a higher one may be the true one."]}, "run_times": {"this_property": ["Our DFT code, r²SCAN single point (60 atoms, 20 k-points): 20 s on 16 vCPUs (AMD EPYC).", "Our DFT code, HSE06 single point with band energies (60 atoms, 6 k-points, bands at 3 k-points): 11 min on 16 vCPUs (AMD EPYC).", "Our DFT code, r²SCAN single point with band energies (60 atoms, 36 k-points, bands at 4 k-points): 36 s on 16 vCPUs (AMD EPYC).", "Our DFT code, r²SCAN DFPT Γ-point phonons, permittivity and Born charges with their ground state (60 atoms, 20 k-points, further k-points of its own for the field's response): 9.6 min on 16 vCPUs (AMD EPYC).", "pydefect, finite-size charge corrections, 10 runs: 2 to 3 s each on 4 vCPUs (AMD EPYC), summing to 26 s.", "Our DFT code, r²SCAN relaxation of a supercell's atoms, to compare its spins, 2 runs (119 atoms, 1 k-point): 4.2 min (3 steps) and 22 min (spin-polarised, 6 steps) on 4 vCPUs (Intel Xeon).", "Our DFT code, HSE06 single point of a supercell, to compare its spins, 2 runs (119 atoms, 1 k-point): 9.5 min and 15 min (spin-polarised) on 4 vCPUs (Intel Xeon).", "Its runs, timed or not, include those on the perfect crystal, and the semilocal search for the defect's structures."]}}